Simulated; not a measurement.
{"formula": "LaMg6Ag4", "space_group": "P-6m2", "property": "relaxed structure and formation energy", "method": {"name": "r²SCAN", "program": "dft", "known_error": "On alloys and other crystals with few anions or none in our tests, it missed measured formation enthalpies by 0.05 eV per atom and volumes by 1.5% on average. Its competing phases and elements may have used any of our builds. Put on one zero, their energies agreed within 0.13 meV per atom in nine of ten, but about one magnetic run in fifty ended in another state."}, "notes": ["A learned potential took the relaxation's first steps, and DFT finished it. No distortion of lower symmetry was looked for, except any that an order of spins or orbitals brings, so the crystal may be unstable against one.", "The hull is built from a list of measured and predicted phases of these elements, in the same method. Most of those were relaxed by a learned potential and then loosely by DFT, which in a few left the potential's cell as it was.", "In our tests the cohesive energies of 22 transition metals missed by 0.4 eV per atom on average, and a compound carries its elements' errors in proportion.", "The states at the Fermi level are averaged over about 0.1 eV.", "A label such as Mg1 counts that element's sites, in the structure's order.", "The formation energy is relative to double hcp La, hcp Mg and fcc Ag.", "Our list of phases has no other structure of this formula, so none was compared."], "structure": {"cell": {"a": 7.919, "c": 4.375}, "sites": [["La", "1a", 0, 0, 0], ["Mg", "3j", 0.5331, 0.4669, 0], ["Mg", "3k", 0.2016, 0.7984, 0.5], ["Ag", "1c", "1/3", "2/3", 0], ["Ag", "3k", 0.7972, 0.2028, 0.5]], "relaxed_in": "r²SCAN", "before_relaxation": {"source": "a calculated one from the Alexandria database", "space_group": "P-6m2", "cell": {"a": 7.965, "c": 4.41}, "sites": [["La", "1a", 0, 0, 0], ["Mg", "3j", 0.5335, 0.4665, 0], ["Mg", "3k", 0.2019, 0.7981, 0.5], ["Ag", "1c", "1/3", "2/3", 0], ["Ag", "3k", 0.799, 0.201, 0.5]]}}, "values": {"formation_energy_eV_per_atom": -0.191, "energy_above_hull_meV_per_atom": 21, "cohesive_energy_eV_per_atom": 2.53, "band_gap_eV": 0.0, "states_at_fermi_level_per_eV_per_atom": 0.51, "unenhanced_sommerfeld_coefficient_mJ_per_K2_per_mol_of_atoms": 1.21, "density_g_per_cm3": 5.0, "volume_Å3_per_atom": 21.6, "magnetic_order": "none", "dimensions_of_bonding": 3, "is_polar": false, "nearest_neighbours_Å": {"Mg–Ag": 2.74, "La–Mg": 3.53}, "neighbours": {"La": "12 Mg (6 at 3.53 and 6 at 3.99 Å) and 6 Ag at 3.54 Å", "Mg1": "5 Ag (1 at 2.74 and 4 at 2.84 Å), 6 Mg (2 at 3.17 and 4 at 3.26 Å) and 2 La at 3.99 Å", "Mg2": "4 Ag (2 at 2.77 and 2 at 2.84 Å), 6 Mg (2 at 3.13 and 4 at 3.26 Å) and 2 La at 3.53 Å", "Ag1": "9 Mg (3 at 2.74 and 6 at 2.84 Å) [tricapped trigonal prism]", "Ag2": "6 Mg (2 at 2.77 and 4 at 2.84 Å), 2 Ag at 3.10 Å and 2 La at 3.54 Å"}, "lowest_mixture_of_other_formulas": [{"formula": "LaMg4Ag2", "space_group": "P4_2/mnm", "share_of_atoms": 0.636, "formation_energy_eV_per_atom": -0.213, "structure_is_from": "Alexandria"}, {"formula": "MgAg", "space_group": "Pm-3m", "share_of_atoms": 0.364, "formation_energy_eV_per_atom": -0.211, "structure_is_from": "the Materials Project"}], "energy_above_that_mixture_meV_per_atom": 21}, "notes_on_the_results": {"notes": ["The relaxed crystal is itself among the listed phases, one from Alexandria.", "No lower state came from starting with parallel or opposed spins."]}, "run_times": {"relaxation_and_ground_state": ["The learned potential PET-MAD, first guess at the structure, which DFT may not use (11 atoms): 10 s on 4 vCPUs (AMD EPYC).", "r²SCAN single point, 8 runs (11 atoms): from 14 s (200 k-points, light settings) to 30 s (539 k-points) on 4 vCPUs (AMD EPYC), summing to 2.9 min.", "r²SCAN single point, 3 runs (22 atoms, spin-polarised, light settings): from 16 s (100 k-points) to 52 s (144 k-points) on 16 vCPUs (AMD EPYC), summing to 1.9 min.", "r²SCAN relaxation, 2 runs (11 atoms): 12 s (225 k-points, 6 steps) and 16 s (539 k-points, 5 steps) on 16 vCPUs (AMD EPYC).", "r²SCAN single point with band energies (11 atoms, 225 k-points, bands at 116 k-points): 14 s on 16 vCPUs (AMD EPYC).", "Together these used 53 vCPU-minutes."]}}